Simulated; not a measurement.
{"formula": "Ca2InN2", "space_group": "C2/m", "property": "band gap", "method": {"name": "HSE06, without phonons or spin–orbit coupling", "program": "dft", "known_error": "In our tests HSE06 left no gap in two magnets that are measured to have one of about 1 eV or more."}, "notes": ["The calculation keeps the crystal's symmetry, so it could miss a gap that needs orbitals or charges to order, or atoms to pair."], "caution": "The crystal's structure or ground state is in some doubt; see the notes after the results.", "structure": {"cell": {"a": 11.184, "b": 4.956, "c": 6.886, "beta": 114.45}, "sites": [["Ca", "4i", 0.0173, 0, 0.2418], ["Ca", "4i", 0.3341, 0, 0.9233], ["In", "4i", 0.3459, 0, 0.3943], ["N", "4i", 0.174, 0, 0.0964], ["N", "4i", 0.4909, 0, 0.724]], "relaxed_in": "r²SCAN", "starting_structure": "a calculated one from the Alexandria database"}, "values": {"band_gap_eV": 0.0}, "ground_state": {"method": "r²SCAN", "program": "dft", "energy_above_hull_meV_per_atom": 115, "band_gap_eV": 0.0, "magnetic_order": "ferromagnetic", "kind_of_order_is_decided_in_this_method": false}, "notes_on_the_results": {"notes": ["Neither spin has a gap at the Fermi level in HSE06.", "The remaining notes are on the crystal's structure and ground state.", "The magnetic order is undecided, since the lowest states are too close to rank with confidence. DFT often gives a metal weak moments that the real one lacks, so this one's may not be real."]}, "run_times": {"this_property": ["HSE06 single point with band energies (10 atoms, 100 k-points, bands at 7 k-points, spin-polarised): 1.9 min on 16 vCPUs (Intel Xeon)."]}}